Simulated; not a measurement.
{"what": "The passage of one N atom through monolayer 1H-MoS₂ with O in place of one S of the upper face.", "series": ["Non-metal atoms through monolayer 1H-MoS₂ with O in place of one S of the upper face (the atom changes)", "N atoms through openings in monolayer 1H-MoS₂ (the opening changes)", "N atoms through sheets with O in place of one chalcogen of the upper face (the sheet changes)"], "method": "Plane-wave PAW DFT in VASP 6.6.1, with Gaussian smearing of 0.01 eV, and a correction of the energy for the cell's dipole. Structures, and every value that names no other method, are from r²SCAN+rVV10 on Γ alone, at its own lattice constant. Structures, paths and vibrations are on quicker settings (450 eV, coarser grids and softer datasets), and the values under energies are single points at 500 eV. At each minimum and top the next lower total moment was tried too. So was the next higher, if the free guest and the empty sheet have that much, if moments were opposed, or if the gap for turning a spin was under 1.2 eV. Where a low-lying state had two or more unpaired electrons on separate atoms, one start with those opposed was tried as well. The values of HSE06+D3(BJ), rev-vdW-DF2, RPBE+D3(0) are single points at those structures, from r²SCAN+rVV10's lowest spin state and any of another total within 0.4 eV, and not their own minima or saddles. D3 is added by the library dftd3, with no three-body term. Each value under energies includes the change that r²SCAN+rVV10 gave on a shifted 2×2 k-mesh. The periodic cell is neutral, with one guest, and the sheet free-standing, with no substrate or field. Spin is collinear, with no spin–orbit coupling. Energies are static, with no zero-point or thermal terms, except where they say so.", "search": "The learned potential PET-MAD-S 1.6 proposed the structures: it dropped the atom on up to ten spots of each face (or of one, where they're alike) and put it at 16 random places in the sheet, all within 2.4 Å of the defect's middle, and relaxed 11 ways through, of which 1 had its minima relaxed in DFT. The minima and tops given here were then relaxed in r²SCAN+rVV10, with every atom free and the cell fixed, by our own optimiser. A hop's images were roughly relaxed across it, each with a spring to its proposed place, and its saddle was then converged with no spring. A saddle's order was tested only in the guest's own vibrations. The atom was also dropped into the widest channel in r²SCAN+rVV10 itself, and straight over the potential's best landing if that lay within the sheet and no other drop had reached it. The path is the lowest over all those hops, which may be joined through copies by symmetry. Hops that looked far lower than the highest weren't climbed. No path was tried on which the atom stays behind in place of one of the sheet's, or carries one away, so a lower route may exist.", "lab_check": "This kind missed its only measured barrier: r²SCAN+rVV10 gives 4.2 eV for H through flat graphene, four times the 1.0 eV that one lab infers for it (Sun et al., arXiv:1912.09220), perhaps of another process. H's binding to graphene is within 3% of a value inferred from its lifetime on graphite, and Si's bond in graphene's vacancy within 4% of its imaged length. Six of seven observed sites or moments are right. The exception is H on h-BN, which is seen on B in a thin film, and here rests unbonded. Nothing is checked for the chalcogenides, or for a barrier at a defect.", "known_errors": "The search can miss a lower path or minimum. Two random cases that were searched again, harder and from another seed, gave the same within 1 meV, which is too few to say how often. The cell's size is still untested for atoms. The other functionals are at the main one's lattice constant, so part of their spread is strain. In graphene and h-BN, RPBE gains about 0.8 eV for each Å by which the sheet's bonds lengthen in all, which can be most of a low barrier, and rev-vdW-DF2 a third of that. ", "definitions": "A minimum counts if the guest has pulled none of the sheet's atoms from its place and lies within 3.2 Å of the defect's axis, or else only where no other was found. A landing is the lowest such one that an atom dropped from that side relaxed into, which can lie within the sheet, or any lower one on the paths at over 2.1 Å from the middle on that side, if the way from there has the same top. A barrier is the path's top over that landing, so it leaves out the energy to get away again afterwards. The binding energy is the free atom's and the empty sheet's, less that of the deepest minimum that counts, which needn't lie on the path. A height is over the sheet's middle plane, as that lies about the atom.", "empty_sheet": {"cell": "Mo27S53O1", "lattice_constant_A": 3.176, "faces_are_alike": false, "widest_straight_channel_radius_to_the_nuclei_A": 1.78, "cell_moment_muB": 0, "gap_between_the_cells_levels_at_Γ_eV": {"r²SCAN+rVV10": 1.69, "HSE06+D3(BJ)": 2.12}, "about": "It was relaxed from the lowest form that an earlier search, in our DFT code, had found from starts near the plain cut. One whose atoms have hopped to other sites could be lower.", "largest_move_as_the_opening_relaxed_A": 0.17}, "free_atom_moment_muB": {"r²SCAN+rVV10": 3.0, "HSE06+D3(BJ)": 3.0, "rev-vdW-DF2": 3.0, "RPBE+D3(0)": 3.0}, "outcome": "In r²SCAN+rVV10 the top lies 0.4 eV over the free atom, so a landed atom leaves the sheet more easily than it passes, unless leaving has as high a barrier, which wasn't calculated.", "energies": {"barrier_from_above_eV": {"r²SCAN+rVV10": 1.58, "HSE06+D3(BJ)": 1.45, "rev-vdW-DF2": 1.41, "RPBE+D3(0)": 1.87}, "barrier_from_below_eV": {"r²SCAN+rVV10": 1.56, "HSE06+D3(BJ)": 1.43, "rev-vdW-DF2": 1.39, "RPBE+D3(0)": 1.85}, "binding_energy_eV": {"r²SCAN+rVV10": 1.26, "HSE06+D3(BJ)": 1.19, "rev-vdW-DF2": 1.73, "RPBE+D3(0)": 1.39}, "top_over_the_free_atom_eV": {"r²SCAN+rVV10": 0.44, "HSE06+D3(BJ)": 0.39, "rev-vdW-DF2": -0.06, "RPBE+D3(0)": 0.42}, "top_over_the_deepest_minimum_eV": {"r²SCAN+rVV10": 1.71, "HSE06+D3(BJ)": 1.58, "rev-vdW-DF2": 1.67, "RPBE+D3(0)": 1.81}, "deepest_minimum_over_half_a_molecule_of_N₂_eV": {"r²SCAN+rVV10": 3.51, "HSE06+D3(BJ)": 3.68, "rev-vdW-DF2": 3.39, "RPBE+D3(0)": 3.64}, "top_over_half_a_molecule_of_N₂_eV": {"r²SCAN+rVV10": 5.22, "HSE06+D3(BJ)": 5.26, "rev-vdW-DF2": 5.05, "RPBE+D3(0)": 5.45}, "deepest_minimum_over_an_adatom_on_the_perfect_sheet_eV": {"r²SCAN+rVV10": -0.15, "HSE06+D3(BJ)": -0.15, "rev-vdW-DF2": -0.29}, "top_over_an_adatom_on_the_perfect_sheet_eV": {"r²SCAN+rVV10": 1.56, "HSE06+D3(BJ)": 1.43, "rev-vdW-DF2": 1.38, "RPBE+D3(0)": 1.85}}, "the_guest's_vibrations_per_cm": {"about": "Harmonic, and negative where imaginary. The sheet is held still, so the top's lowest, which is taken as the one along the path, can be real. Those under about 100, or 200 for H, are within the noise.", "at_the_landing_from_above": [142, 196, 840], "at_the_top": [440, 634, 793]}, "what_zero_point_energy_would_add_to_the_barrier_eV": 0.02, "rates": {"about": "Passages a second of an atom at the upper landing, by harmonic transition-state theory with no tunnelling: the prefactor times exp(−barrier/kT). The prefactor has only the guest's own vibrations and zero-point energy, with the sheet held still and soft or imaginary modes taken as at least 50 cm⁻¹, so it's rough, by a factor of ten or more. It leaves out getting away on the far side, and the atom's leaving, pairing or etching the sheet by easier ways.", "at_25_C": {"log10_of_the_prefactor_per_s": 12.0, "log10_of_the_rate_per_s": {"r²SCAN+rVV10": -14.7, "HSE06+D3(BJ)": -12.5, "rev-vdW-DF2": -11.8, "RPBE+D3(0)": -19.6}, "spread_in_decades": 7.8}, "at_400_C": {"log10_of_the_prefactor_per_s": 12.1, "log10_of_the_rate_per_s": {"r²SCAN+rVV10": 0.3, "HSE06+D3(BJ)": 1.3, "rev-vdW-DF2": 1.6, "RPBE+D3(0)": -1.9}, "spread_in_decades": 3.4}}, "landing_from_above": {"height_A": 3.04, "nearest_neighbours_A": {"S": [1.52]}, "moment_in_the_guest's_paw_sphere_muB": 0.51, "guest_bader_charge_e": -0.95, "largest_move_of_a_sheet_atom_A": 0.05, "cell_moment_muB": {"r²SCAN+rVV10": 1.0, "HSE06+D3(BJ)": 1.0, "rev-vdW-DF2": 1.0, "RPBE+D3(0)": 1.0}, "gap_between_the_cells_levels_at_Γ_eV": {"r²SCAN+rVV10": 0.78, "HSE06+D3(BJ)": 1.48}}, "landing_from_below": {"height_A": -3.2, "nearest_neighbours_A": {"S": [1.52]}, "moment_in_the_guest's_paw_sphere_muB": 0.49, "guest_bader_charge_e": -0.96, "largest_move_of_a_sheet_atom_A": 0.06, "cell_moment_muB": {"r²SCAN+rVV10": 1.0, "HSE06+D3(BJ)": 1.0, "rev-vdW-DF2": 1.0, "RPBE+D3(0)": 1.0}, "gap_between_the_cells_levels_at_Γ_eV": {"r²SCAN+rVV10": 0.69, "HSE06+D3(BJ)": 1.34}}, "deepest_minimum": {"height_A": 1.51, "nearest_neighbours_A": {"S": [1.59], "Mo": [2.08, 2.23]}, "moment_in_the_guest's_paw_sphere_muB": 0.12, "guest_bader_charge_e": -1.28, "largest_move_of_a_sheet_atom_A": 0.86, "sheet_bonds_opened": ["Mo–S from 2.40 to 2.96 Å", "Mo–S from 2.41 to 3.13 Å"], "cell_moment_muB": {"r²SCAN+rVV10": 1.0, "HSE06+D3(BJ)": 1.0, "rev-vdW-DF2": 1.0, "RPBE+D3(0)": 1.0}, "gap_between_the_cells_levels_at_Γ_eV": {"r²SCAN+rVV10": 0.81, "HSE06+D3(BJ)": 1.41}}, "top_of_the_path": {"height_A": -0.86, "nearest_neighbours_A": {"S": [1.66], "Mo": [2.02, 2.04, 2.3]}, "moment_in_the_guest's_paw_sphere_muB": 0.01, "guest_bader_charge_e": -1.26, "largest_move_of_a_sheet_atom_A": 0.33, "cell_moment_muB": {"r²SCAN+rVV10": 1.0, "HSE06+D3(BJ)": 1.0, "rev-vdW-DF2": 1.0, "RPBE+D3(0)": 1.0}, "gap_between_the_cells_levels_at_Γ_eV": {"r²SCAN+rVV10": 0.77, "HSE06+D3(BJ)": 1.42}, "energy_of_deforming_the_sheet_alone_eV": 2.28}, "path": {"about": "From above to below, in r²SCAN+rVV10 on the quicker settings and the coarser mesh. Energies count from the landing from above, and the images' include the smearing's entropy. Images are only roughly relaxed, on springs, and can lie a few per cent over a saddle. Of two humps in a hop that mirror each other only one was climbed.", "steps": [{"minimum_eV": 0.0, "height_A": 3.04, "nearest_neighbours_A": {"S": [1.52]}}, {"hop": "it gave no reliable top, but its images lie well under the highest hop's", "highest_image_eV": 0.71}, {"minimum_eV": -0.09, "height_A": 1.51, "nearest_neighbours_A": {"S": [1.59], "Mo": [2.08, 2.23]}}, {"hop": "climbed", "top_eV": 1.13, "images_height_A": [1.51, 1.26, 0.93, 0.52, 0.42], "images_eV": [-0.09, 0.38, 0.75, 1.13, 1.01], "images_cell_moment_muB": [1.0, 1.0, 1.0, 1.0, 1.0]}, {"minimum_eV": 1.01, "height_A": 0.42, "nearest_neighbours_A": {"S": [1.71], "Mo": [1.99, 2.01, 2.08]}}, {"hop": "climbed", "top_eV": "at one of its ends", "images_height_A": [0.42, 0.17, -0.03, -0.28, -0.5], "images_eV": [1.01, 0.79, 0.65, 0.84, 1.12], "images_cell_moment_muB": [1.0, 1.0, 1.0, 1.0, 1.0], "its_dips_relaxed": [{"minimum_eV": 0.65, "height_A": -0.02, "nearest_neighbours_A": {"Mo": [1.95, 1.96, 1.96]}}]}, {"minimum_eV": 1.12, "height_A": -0.5, "nearest_neighbours_A": {"S": [1.7], "Mo": [2.0, 2.0, 2.09]}}, {"hop": "climbed", "top_eV": "at one of its ends", "images_height_A": [-0.5, -0.23, -0.09, -0.35, -0.52], "images_eV": [1.12, 0.85, 0.69, 1.19, 1.38], "images_cell_moment_muB": [1.0, 1.0, 1.0, 1.0, 1.0], "its_dips_relaxed": [{"minimum_eV": 0.65, "height_A": -0.01, "nearest_neighbours_A": {"Mo": [1.96, 1.96, 1.96]}}]}, {"minimum_eV": 1.38, "height_A": -0.52, "nearest_neighbours_A": {"S": [1.7], "Mo": [2.0, 2.0, 2.1]}}, {"hop": "climbed", "top_eV": 1.67, "images_height_A": [-0.52, -0.86, -1.19, -1.47, -1.67], "images_eV": [1.38, 1.67, 1.23, 0.45, -0.02], "images_cell_moment_muB": [1.0, 1.0, 1.0, 1.0, 1.0]}, {"minimum_eV": -0.02, "height_A": -1.67, "nearest_neighbours_A": {"S": [1.58], "Mo": [2.17, 2.17]}}, {"hop": "climbed", "top_eV": 1.29, "images_height_A": [-1.67, -1.82, -2.05, -2.31, -2.37, -2.72, -2.82, -2.93, -3.03, -3.07], "images_eV": [-0.02, 0.35, 0.4, 0.69, 1.29, 1.16, 1.0, 0.42, 0.09, 0.0], "images_cell_moment_muB": [1.0, 1.0, 1.0, 1.0, 1.0, 1.0, 1.0, 1.0, 1.0, 1.0]}, {"minimum_eV": 0.0, "height_A": -3.07, "nearest_neighbours_A": {"S": [1.53]}}, {"hop": "climbed", "top_eV": 1.13, "images_height_A": [-3.07, -3.03, -2.92, -2.83, -2.81, -3.03, -3.14, -3.2], "images_eV": [0.0, 0.09, 0.45, 1.04, 1.13, 0.46, 0.11, 0.02], "images_cell_moment_muB": [1.0, 1.0, 1.0, 1.0, 1.0, 1.0, 1.0, 1.0]}, {"minimum_eV": 0.02, "height_A": -3.2, "nearest_neighbours_A": {"S": [1.52]}}], "crosses_this_far_from_the_axis_A": 1.9}, "structures": {"about": "Cartesian positions in Å, from r²SCAN+rVV10, of the guest and then of 24 of the sheet's atoms about its way.", "cell": [[14.29, 8.25, 0.0], [-14.29, 8.25, 0.0], [0.0, 0.0, 17.0]], "empty": ["Mo 3.16 -1.82 -0.02", "Mo 1.52 0.88 -0.07", "S 3.10 0.01 1.53", "S 3.17 0.01 -1.58", "Mo -1.52 0.88 -0.07", "O 0.00 0.00 1.02", "S 0.00 0.00 -1.73", "S -1.56 2.68 1.53", "S -1.60 2.74 -1.58", "Mo 0.00 3.65 -0.02", "S 1.56 2.68 1.53", "S 1.60 2.74 -1.58", "Mo -1.58 -4.57 0.00", "Mo -3.16 -1.82 -0.02", "S -1.55 -2.69 1.53", "S -1.58 -2.75 -1.58", "Mo 1.58 -4.57 0.00", "Mo 0.00 -1.76 -0.07", "S 1.55 -2.69 1.53", "S 1.58 -2.75 -1.58", "S -4.74 -2.73 1.56", "Mo -4.74 0.92 0.00", "S -3.10 0.01 1.53", "S -3.17 0.01 -1.58"], "landing_from_above": ["N -1.47 -2.64 3.02", "Mo 3.16 -1.83 -0.02", "Mo 1.53 0.89 -0.07", "S 3.10 0.01 1.53", "S 3.18 0.01 -1.58", "Mo -1.53 0.88 -0.08", "O 0.00 0.00 1.01", "S 0.01 0.01 -1.73", "S -1.56 2.68 1.53", "S -1.60 2.75 -1.58", "Mo 0.00 3.65 -0.02", "S 1.56 2.69 1.53", "S 1.60 2.75 -1.58", "Mo -1.56 -4.61 -0.02", "Mo -3.19 -1.79 -0.05", "S -1.58 -2.71 1.51", "S -1.57 -2.75 -1.56", "Mo 1.57 -4.57 0.00", "Mo 0.03 -1.75 -0.07", "S 1.55 -2.69 1.54", "S 1.58 -2.75 -1.59", "S -4.74 -2.73 1.55", "Mo -4.74 0.92 0.00", "S -3.10 0.01 1.53", "S -3.18 0.03 -1.60"], "landing_from_below": ["N -0.01 -0.04 -3.22", "Mo 3.16 -1.82 -0.02", "Mo 1.57 0.88 -0.06", "S 3.12 0.00 1.55", "S 3.18 0.01 -1.59", "Mo -1.57 0.89 -0.04", "O 0.00 -0.01 0.96", "S -0.02 0.04 -1.71", "S -1.56 2.71 1.55", "S -1.61 2.74 -1.58", "Mo 0.00 3.64 -0.02", "S 1.56 2.70 1.54", "S 1.61 2.74 -1.58", "Mo -1.58 -4.57 0.00", "Mo -3.16 -1.82 -0.02", "S -1.55 -2.70 1.53", "S -1.58 -2.76 -1.59", "Mo 1.58 -4.57 0.00", "Mo 0.01 -1.79 -0.07", "S 1.55 -2.70 1.54", "S 1.58 -2.76 -1.59", "S -4.73 -2.74 1.56", "Mo -4.75 0.92 0.01", "S -3.13 0.00 1.55", "S -3.18 0.02 -1.58"], "deepest_minimum": ["N -1.41 -1.88 1.53", "Mo 3.15 -1.81 -0.01", "Mo 1.54 0.93 -0.10", "S 3.10 0.04 1.52", "S 3.18 0.01 -1.60", "Mo -1.53 0.94 -0.09", "O 0.03 0.14 1.01", "S 0.00 0.01 -1.72", "S -1.55 2.74 1.49", "S -1.60 2.76 -1.63", "Mo 0.01 3.67 -0.08", "S 1.56 2.73 1.49", "S 1.62 2.76 -1.64", "Mo -1.60 -4.71 0.07", "Mo -3.10 -1.73 0.08", "S -1.64 -3.35 2.09", "S -1.57 -2.79 -1.41", "Mo 1.56 -4.57 0.05", "Mo -0.01 -1.67 0.00", "S 1.53 -2.67 1.57", "S 1.54 -2.73 -1.53", "S -4.72 -2.71 1.61", "Mo -4.76 0.95 0.00", "S -3.13 0.13 1.55", "S -3.18 0.00 -1.56"], "top_of_the_path": ["N -1.19 -0.75 -0.94", "Mo 3.16 -1.85 0.02", "Mo 1.51 0.87 -0.10", "S 3.08 0.03 1.52", "S 3.15 -0.03 -1.59", "Mo -1.56 1.10 -0.18", "O 0.02 0.03 0.93", "S -0.21 0.17 -1.91", "S -1.58 2.74 1.56", "S -1.65 2.95 -1.62", "Mo -0.02 3.68 -0.01", "S 1.56 2.66 1.50", "S 1.56 2.75 -1.61", "Mo -1.56 -4.69 0.04", "Mo -3.12 -1.82 -0.29", "S -1.63 -2.73 1.47", "S -1.47 -3.06 -1.64", "Mo 1.63 -4.62 0.10", "Mo 0.11 -1.97 0.02", "S 1.65 -2.77 1.68", "S 1.64 -2.84 -1.54", "S -4.65 -2.68 1.39", "Mo -4.81 0.98 -0.04", "S -3.10 -0.02 1.36", "S -3.36 0.22 -1.73"]}, "run_times": ["r²SCAN+rVV10 relaxations of the perfect sheet's unit in VASP, at eight lattice constants (3 atoms): 1,317 s on 8 vCPUs (AMD EPYC).", "r²SCAN+rVV10 relaxation in VASP, with any trials of other spin states, 20 runs (81 to 82 atoms): 361 to 6,963 s each on 32 vCPUs (AMD EPYC, Intel Xeon).", "a search for resting places and paths, by the learned potential PET-MAD-S 1.6 (82 atoms): 1,259 s on 8 vCPUs (Intel Xeon).", "r²SCAN+rVV10 relaxation of one image across its path, in VASP, 30 runs (82 atoms): 2,801 to 11,660 s each on 16 vCPUs (AMD EPYC, Intel Xeon).", "r²SCAN+rVV10 search for a saddle in VASP, which didn't settle (82 atoms): 19,191 s on 32 vCPUs (AMD EPYC).", "r²SCAN+rVV10 search for a saddle in VASP, with the guest's vibrations and any trials of other spin states there, 4 runs (82 atoms): 3,265 to 13,034 s each on 32 vCPUs (AMD EPYC).", "single points in VASP, with any trials of other spin states, by r²SCAN+rVV10, rev-vdW-DF2, RPBE+D3(0), 5 runs (81 to 82 atoms): 2,728 to 14,125 s each on 16 vCPUs (AMD EPYC, Intel Xeon).", "single points in VASP, with any trials of other spin states, by r²SCAN+rVV10, HSE06+D3(BJ), 5 runs (81 to 82 atoms): 3,277 to 7,437 s each on 32 vCPUs (AMD EPYC).", "single points in VASP, with any trials of other spin states, by r²SCAN+rVV10 (81 atoms): 1,127 s on 16 vCPUs (AMD EPYC).", "the guest's vibrations by finite differences, in r²SCAN+rVV10, in VASP (82 atoms): 3,041 s on 16 vCPUs (Intel Xeon).", "single points in VASP, with any trials of other spin states, by r²SCAN+rVV10, rev-vdW-DF2, RPBE+D3(0), 2 runs (1 to 2 atoms): 296 to 810 s each on 8 vCPUs (AMD EPYC).", "single points in VASP, with any trials of other spin states, by r²SCAN+rVV10, HSE06+D3(BJ), 2 runs (1 to 2 atoms): 225 to 482 s each on 8 vCPUs (AMD EPYC).", "single points in VASP, with any trials of other spin states, by r²SCAN+rVV10 (1 atoms): 145 s on 8 vCPUs (AMD EPYC).", "r²SCAN+rVV10 relaxation in VASP, with any trials of other spin states (2 atoms): 235 s on 8 vCPUs (AMD EPYC)."]}